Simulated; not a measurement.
{"property": "adsorption energy", "adsorbate": "AcOH", "adsorbate_name": "acetic acid", "adsorbate_formula": "C2H4O2", "surface": "bare Pt(111)", "series": ["Adsorption of AcOH on the close-packed faces of bare metals, changing the metal"], "definition": "The energy of the slab with one adsorbate, less those of the relaxed clean slab and the free adsorbate, so that a negative one means binding. It has no zero-point, thermal or spin–orbit term.", "method": "Plane-wave PAW DFT, with a dipole correction and Gaussian smearing of 0.2 eV, extrapolated to none. r²SCAN+rVV10 relaxed the slabs at a cutoff of 570 eV with a Γ-centred 3×3 mesh. rev-vdW-DF2 and vdW-DF2 each relaxed the lowest structure and its references again, with no search of its own (so a looser form may be lower in it) and with the slab scaled to its own lattice, at 510 eV (570 for vdW-DF2). The free adsorbate is in a box, at Γ with 0.01 eV of smearing. The DFT code's cutoffs are the middle of a smooth edge, and its single points have its search for lower electronic states. The slab's runs have no spin.", "slab": "The slab was cut from the bulk crystal, with 4 atomic layers. The lowest 2 are held at the bulk's places. Its cell has 64 Pt, and one adsorbate on one side, which is 0.94 per nm².", "search": "The learned potential PET-MAD with D3 and another learned potential proposed poses from 240 starts and 48 further moves. DFT took a few steps in 10 trials, and went on to relax 5. The search was for the whole molecule, and didn't look for its reactions, whose products may lie much lower. Starts were put in contact, so a barrier may lie between the gas and a structure here.", "known_errors": "Against 16 measured energies of NH₃ and small organic molecules on Cu, Ag, Au and Pt, r²SCAN+rVV10 failed our check. It missed them by 0.22 eV on average (31% of their mean), always binding too strongly, and changes between like cases by 0.22 eV (42%). The other methods' errors in the energies were 11% in rev-vdW-DF2, 34% in vdW-DF2 and 55% in RPBE (4 cases). Against the RPA on its own structures, on Cu, Ru, Mo and TiN, r²SCAN+rVV10 bound molecules more strongly by 0.42 eV on average (44%, in 38 cases), and atoms and radicals by 0.45 eV (12%, in 17). rev-vdW-DF2 did so by 21% and 13%. In 70 random cases, two searches that were at least as thorough as this one differed by over 0.05 eV in five (by up to 1.2 eV, or about 50%), and in a sixth only one of them found a minimum with the molecule whole. So a lower structure is missed in a few per cent or more. In 25 cases, 1.3 to 2 times the area moved the energy by 0.02 eV on average (1%), and 0.19 at most. On ten metallic faces two more held layers moved CO's and O's energies by 0.06 eV on average (2%), and by 0.13 at most.", "notes": ["The energies here count from the unsheared slab, with the crystal's own stacking."], "adsorption_energy_eV": {"r²SCAN+rVV10": -0.87, "rev-vdW-DF2": -0.68, "vdW-DF2": -0.48}, "agreement": "The 3 functionals agree on the sign. They span 0.39 eV, or 45% of r²SCAN+rVV10's value.", "log10_of_the_desorption_rate_per_s": {"about": "Only an estimate, which takes the binding energy for the barrier. Its prefactor of 1e16 per second is assumed, and could be off by two or three powers of ten. Each 0.1 eV of error in the energy is about another, and r²SCAN+rVV10 mostly binds too strongly, so the true rate is probably higher, and may lie outside the range. A reaction may come first.", "150 °C": {"r²SCAN+rVV10": 6, "range_over_the_functionals": [6, 10]}, "300 °C": {"r²SCAN+rVV10": 8, "range_over_the_functionals": [8, 12]}}, "in_r²SCAN+rVV10": {"geometry": {"about": "A bond here is a distance within 0.4 Å of the sum of two covalent radii, or 0.3 Å with H.", "binding": "1 of its O is bonded to 1 Pt of the surface.", "bonds_to_the_surface": {"adsorbate O (which had bonds to 1 C) to surface Pt": {"ang": [2.16], "bond_index_ICOBI": [0.24]}}, "height_of_its_lowest_O_over_the_outermost_Pt_ang": 2.22, "its_most_changed_bonds_free_and_adsorbed_ang": {"C–O": [[1.356, 1.305], [1.203, 1.237]], "O–H": [[0.968, 1.001]], "C–C": [[1.496, 1.49]]}, "largest_move_in_the_slab_but_for_H_ang": {"Pt": 0.09}, "shortest_distance_to_its_periodic_images_ang": 8.89}, "parts_of_the_energy_eV": {"straining_the_slab": 0.05, "straining_the_adsorbate": 0.14, "joining_the_two_in_those_shapes": -1.06}, "rVV10's_term_within_the_whole_eV": -0.31, "bader_charges_e": {"net_on_the_adsorbate's_atoms": 0.08, "at_its_closest_bonds_before_and_after": {"adsorbate O (which had bonds to 1 C)": [-1.23, -1.16], "surface Pt": [-0.05, 0.15]}}, "dipole_of_the_free_adsorbate_debye": 1.77, "work_function_clean_and_covered_eV": [5.82, 4.7], "d_band_centre_of_the_clean_site_from_the_fermi_level_eV": {"Pt": -2.36}, "other_relaxed_structures": [{"binding": "1 of its O is bonded to 1 Pt of the surface.", "closest_bonds": ["adsorbate O (which had bonds to 1 C) to surface Pt, 2.42 Å"], "energy_from_the_same_zero_eV": -0.45}], "structure": {"about": "In Å, from the slab's nearest atom, with z along the outward normal.", "cell_ang": [[11.102, 0.0, 0.0], [-5.551, 9.615, 0.0], [0.0, 0.0, 28.0]], "adsorbate": ["C 0.11 0.09 4.47", "C 0.48 0.28 3.04", "O -0.26 -0.13 2.14", "O 1.62 0.89 2.86", "H -0.85 -0.41 4.54", "H 0.07 1.06 4.96", "H 0.88 -0.50 4.96", "H 1.82 0.99 1.88"], "nearest_atoms_of_the_slab": ["Pt 0.00 0.00 0.00", "Pt 2.80 -0.01 -0.08", "Pt 1.39 2.43 -0.08", "Pt 4.16 2.40 -0.08", "Pt -2.81 0.00 -0.10", "Pt -1.41 -2.43 -0.10", "Pt -1.41 2.42 -0.09", "Pt 1.39 -2.43 -0.09", "Pt 1.36 0.79 -2.33", "Pt 5.54 0.00 -0.08"]}}, "as_the_other_functionals_relaxed_it": {"rev-vdW-DF2": {"lattice_longer_by_percent": 0.7, "bond_from_its_O_to_Pt_ang": 2.19}, "vdW-DF2": {"lattice_longer_by_percent": 4.9, "bond_from_its_O_to_Pt_ang": 2.36}}, "orbital_levels_from_the_vacuum_eV": {"about": "An empty level within 1.2 eV of the vacuum is left out.", "r²SCAN+rVV10": {"free_adsorbate": {"highest_filled": -6.82}}}, "runs_below": "They are those on the slab with its adsorbate, and any that ran out of memory. The references' had like inputs, and are left out with their warnings. The first steps were stopped after six on purpose, which the DFT code can call a failure.", "run_times": ["relaxations with a learned potential, and not DFT (72 atoms): 27 s on one shared H100.", "search for poses with the learned potential PET-MAD-S 1.6.0 and D3 (72 atoms): 1,044 s on 16 vCPUs (AMD EPYC).", "r²SCAN+rVV10 first steps from several poses in the DFT code, 3 runs (72 atoms): 1,048 to 2,360 s each on 8 vCPUs (AMD EPYC, Intel Xeon).", "r²SCAN+rVV10 relaxation, 4 runs (72 atoms): 467 to 1,249 s each on 8 vCPUs (AMD EPYC).", "r²SCAN+rVV10 single point, 2 runs (72 atoms): 579 to 1,095 s each on 8 vCPUs (AMD EPYC).", "rev-vdW-DF2 relaxation (72 atoms): 359 s on 8 vCPUs (AMD EPYC).", "rev-vdW-DF2 single point (72 atoms): 164 s on 8 vCPUs (AMD EPYC).", "vdW-DF2 relaxation (72 atoms): 1,574 s on 8 vCPUs (AMD EPYC).", "vdW-DF2 single point (72 atoms): 98 s on 16 vCPUs (AMD EPYC)."]}